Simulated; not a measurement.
{"formula": "K2MoF5", "space_group": "C2/c", "property": "altermagnetism and spin splitting", "method": {"name": "r²SCAN+U (U = 2.7 eV on Mo)", "program": "dft", "known_error": "Its classing of a given order agreed with a second analysis for all 137 antiferromagnets in our tests, and r²SCAN overstated the largest splitting by 40% in the one metal that we set against photoemission (Yang et al., arXiv:2405.12575)."}, "notes": ["These values belong to the calculated collinear order, which may well not be the real one, and another order would have others.", "The remaining notes are on the crystal's structure and ground state.", "The gap in r²SCAN+U may be too narrow, but a U on Mo or W can also open a gap in a crystal that is really a metal.", "r²SCAN+U can choose the wrong magnetic order, or give one to a crystal that really has none."], "caution": "Some of these results are doubtful; see the notes after them.", "structure": {"cell": {"a": 12.22, "b": 6.037, "c": 8.068, "beta": 109.14}, "sites": [["K", "8f", 0.1724, 0.4723, 0.3365], ["Mo", "4a", 0, 0, 0], ["F", "4e", 0, 0.1, 0.25], ["F", "8f", 0.1269, 0.2369, 0.5891], ["F", "8f", 0.1317, 0.2253, 0.0403]], "relaxed_in": "r²SCAN+U (U = 2.7 eV on Mo)", "starting_structure": "a calculated one from the Alexandria database"}, "values": {"is_altermagnet": true, "largest_spin_moment_within_a_sphere_μB": 1.73, "wave_type": "d", "mean_splitting_in_the_top_1_eV_of_filled_states_eV": 0.003, "mean_splitting_in_the_bottom_1_eV_of_empty_states_eV": 0.008, "largest_splitting_in_those_filled_states_eV": 0.015, "is_clearly_below_other_sorts_of_order": false, "best_other_order_less_best_altermagnet_meV_per_magnetic_atom": 0.0}, "ground_state": {"method": "r²SCAN+U", "program": "dft", "energy_above_hull_meV_per_atom": 0, "magnetic_order": "antiferromagnetic"}, "notes_on_the_results": {"notes": ["In the calculated order, spins are opposed in all of the Mo–Mo pairs at 4.03 Å. The real crystal's pattern can be another.", "It is an altermagnet, of d-wave type. No translation or inversion takes one spin's atoms to the other's, but a twofold rotation does. So the two spins' bands are split, with a sign that changes across two surfaces through Γ. Of the orders that were searched, the best that isn't an altermagnet lies within 0.5 meV per Mo of it, which is too close to rank. That compares the best order of each sort on the structure and k-points of the search's rougher runs, and so leaves out what each gains by relaxing. The two oppose about the same shares of the near pairs of spins, so a list of orders by those shares may show them as one. An order that alternates from cell to cell is no altermagnet. For each of the 5 distinct ways to double the cell, the one that is most like this order was also run, with no atom moved from this order's own relaxed structure. The lowest of those, which alternates across the (110) planes, lies within 0.5 meV per Mo of it, which is too close to rank. The energy that is given for the best other order counts the lowest of the doubled cells too.", "The splittings leave out spin–orbit coupling, and are between each band and the same band of the other spin at its k-point. A mean splitting is over a mesh of 251 k-points that is skewed to keep off the planes where symmetry allows no splitting. The largest splitting found in the top 1 eV of the filled states is 0.015 eV, between −0.35 and −0.34 eV from the valence top, at the zone-boundary point k = (0.5, 0.5, 0). Bands are paired in order of energy, which understates a splitting where they cross. Here k is in the reciprocal axes of the conventional cell.", "The remaining notes are on the crystal's structure and ground state.", "In rougher runs, whose k-points may differ, another magnetic order lies only 2.5 meV per Mo above the one that is given, and has a gap in r²SCAN+U that is about 0.3 eV narrower."]}, "run_times": {"this_property": ["r²SCAN+U single point with band energies (16 atoms, 144 k-points, bands at 125 k-points, spin-polarised): 53 s on 16 vCPUs (Intel Xeon).", "r²SCAN+U single point, 6 runs (spin-polarised): from 37 s (16 atoms, 120 k-points) to 76 s (32 atoms, 60 k-points) on 16 vCPUs (Intel Xeon), summing to 5.3 min.", "Together these used 99 vCPU-minutes."]}}